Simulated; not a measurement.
{"formula": "CaY2Au4In", "space_group": "R-3m", "property": "Bader charges", "method": {"name": "r²SCAN, with Bader's analysis of the density", "program": "our DFT code", "known_error": "In our tests on over 100 crystals, our DFT code's and VASP's mean charges of an element differed by 0.01 e in the median, and by about 0.3 e at most, in perchlorates, where our DFT code's match a calculation with all the electrons."}, "notes": ["A Bader charge is not an oxidation state: in a salt it's usually smaller, and in an alloy it also counts how the atoms share the space.", "Our own script averages the atoms' charges, and gives any maximum of the density on a bond between two like atoms of a non-metal or metalloid to those atoms.", "Electrons between the atoms, as in an electride, count as an atom's unless the density has a maximum there.", "The values leave out spin–orbit coupling."], "structure": {"cell": {"a": 4.965, "c": 24.755}, "sites": [["Ca", "3a", 0, 0, 0], ["Y", "6c", 0, 0, 0.2449], ["Au", "6c", 0, 0, 0.1217], ["Au", "6c", 0, 0, 0.3739], ["In", "3b", 0, 0, 0.5]], "relaxed_in": "r²SCAN", "starting_structure": "a calculated one from the Alexandria database"}, "values": {"mean_charges_e": {"Ca": 1.38, "Y": 1.78, "Au": -1.3, "In": 0.26}, "mean_basin_volumes_Å3": {"Ca": 12.6, "Y": 15.2, "Au": 28.0, "In": 21.0}}, "ground_state": {"method": "r²SCAN", "program": "our DFT code", "energy_above_hull_meV_per_atom": 52, "magnetic_order": "none"}, "run_times": {"this_property": ["Our DFT code, r²SCAN single point with Bader charges (8 atoms, 500 k-points): 19 s on 4 vCPUs (AMD EPYC)."]}}